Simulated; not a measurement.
{"formula": "MnPt5Si", "space_group": "P4/mmm", "property": "relaxed structure and formation energy", "method": {"name": "r²SCAN", "program": "our DFT code", "known_error": "On magnetic metals in our tests, it missed measured formation enthalpies by 0.08 eV per atom and volumes by 2% on average. Its competing phases and elements may have used one too. Put on one zero, their energies agreed within 0.13 meV per atom in nine of ten, but about one magnetic run in fifty ended in another state."}, "notes": ["A learned potential took the relaxation's first steps, and DFT finished it. No distortion of lower symmetry was looked for, except any that an order of spins or orbitals brings, so the crystal may be unstable against one.", "The values with spin–orbit coupling rest on a further run, with no atom moved and the spins started along c. All the others leave it out. In our tests on six compounds, our DFT code and VASP differed by 0.01 eV per atom on average in the coupling's effect on the formation energy.", "The hull is built from a list of measured and predicted phases of these elements, in the same method. Most of those were relaxed by a learned potential and then loosely by DFT, which in a few left the potential's cell as it was.", "In our tests the cohesive energies of 22 transition metals missed by 0.4 eV per atom on average, and a compound carries its elements' errors in proportion.", "The states at the Fermi level are averaged over about 0.1 eV.", "A label such as Pt1 counts that element's sites, in the structure's order.", "The formation energy is relative to antiferromagnetic δ-Mn (lower in r²SCAN than its usual form), fcc Pt and diamond Si.", "Our list of phases has no other structure of this formula, so none was compared.", "r²SCAN can give a metal moments that are too large, or that the real one lacks, and can choose the wrong order."], "values": {"formation_energy_eV_per_atom": -0.626, "energy_above_hull_meV_per_atom": 6, "cohesive_energy_eV_per_atom": 5.81, "band_gap_eV": 0.0, "states_at_fermi_level_per_eV_per_atom": 0.55, "unenhanced_sommerfeld_coefficient_mJ_per_K2_per_mol_of_atoms": 1.29, "density_g_per_cm3": 16.48, "volume_Å3_per_atom": 15.23, "magnetic_order": "ferromagnetic", "kind_of_order_is_decided_in_this_method": true, "net_moment_μB_per_formula_unit": 4.36, "formation_energy_with_spin_orbit_eV_per_atom": -0.593, "band_gap_with_spin_orbit_eV": 0.0, "states_at_fermi_level_with_spin_orbit_per_eV_per_atom": 0.55, "dimensions_of_bonding": 3, "is_polar": false, "nearest_neighbours_Å": {"Pt–Si": 2.45, "Mn–Pt": 2.76}, "neighbours": {"Mn": "12 Pt (4 at 2.76 and 8 at 2.81 Å) [cuboctahedron]", "Pt1": "4 Mn at 2.76 Å and 8 Pt at 2.81 Å [cuboctahedron]", "Pt2": "2 Si at 2.45 Å (106° apart), 7 Pt (4 at 2.76, 2 at 2.81 and 1 at 2.95 Å) and 2 Mn at 2.81 Å", "Si": "8 Pt at 2.45 Å [cube]"}, "shortest_distances_of_other_pairs_Å": {"Mn–Mn": 3.91, "Si–Si": 3.91}, "lowest_mixture_of_other_formulas": [{"formula": "MnPt7Si2", "space_group": "I4/mmm", "share_of_atoms": 0.714, "formation_energy_eV_per_atom": -0.679, "structure_is_by_analogy": true}, {"formula": "MnPt3", "space_group": "Pm-3m", "share_of_atoms": 0.286, "formation_energy_eV_per_atom": -0.515, "structure_is_from": "the Materials Project"}], "energy_above_that_mixture_meV_per_atom": 6}, "structure": {"cell": {"a": 3.907, "c": 6.986}, "sites": [["Mn", "1a", 0, 0, 0], ["Pt", "1c", 0.5, 0.5, 0], ["Pt", "4i", 0, 0.5, 0.2891], ["Si", "1d", 0.5, 0.5, 0.5]], "relaxed_in": "r²SCAN", "before_relaxation": {"source": "a calculated one from the Alexandria database", "space_group": "P4/mmm", "cell": {"a": 3.939, "c": 6.99}, "sites": [["Mn", "1a", 0, 0, 0], ["Pt", "1c", 0.5, 0.5, 0], ["Pt", "4i", 0, 0.5, 0.2876], ["Si", "1d", 0.5, 0.5, 0.5]]}}, "notes_on_the_results": {"notes": ["The relaxed crystal is itself among the listed phases, one from Alexandria."]}, "run_times": {"relaxation_and_ground_state": ["The learned potential PET-OMat, first guess at the structure, which DFT may not use (7 atoms): 11 s on 4 vCPUs (AMD EPYC).", "Our DFT code, r²SCAN single point, 15 runs (spin-polarised): from 5 s (7 atoms, 96 k-points) to 94 s (28 atoms, 98 k-points, light settings) on 4 vCPUs, summing to 7.5 min.", "Our DFT code, r²SCAN relaxation (7 atoms, 384 k-points, spin-polarised, 5 steps): 15 s on 4 vCPUs (Intel Xeon 6975P-C).", "Our DFT code, r²SCAN relaxation, 2 runs (14 atoms, spin-polarised): 12 s (196 k-points, 5 steps) and 22 s (400 k-points, 4 steps) on 16 vCPUs (AMD EPYC).", "Our DFT code, r²SCAN relaxation, 2 runs (28 atoms, spin-polarised): 4 s (200 k-points, 4 steps) and 5 s (98 k-points, 6 steps) on one H100 GPU.", "Our DFT code, r²SCAN single point with band energies (7 atoms, 800 k-points, bands at 205 k-points, spin-polarised): 25 s on 4 vCPUs (AMD EPYC 9R45).", "Our DFT code, r²SCAN single point with density of states (7 atoms, 216 k-points, 1,728-point k-mesh for the density of states, spin-polarised): 31 s on 4 vCPUs (Intel Xeon Platinum 8488C).", "Our DFT code, r²SCAN+SOC single point with density of states (7 atoms, 216 k-points, 1,728-point k-mesh for the density of states): 3.2 min on 4 vCPUs (AMD EPYC).", "Together these used 57 vCPU-minutes and 9 s of an H100."]}}